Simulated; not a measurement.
{"formula": "KBePaS4", "space_group": "P2_1/m", "property": "spin–orbit splittings at the band edges", "method": {"name": "r²SCAN with spin–orbit coupling", "program": "dft", "known_error": "In our tests on 11 semiconductors with no atom heavier than tellurium, r²SCAN's split-off energies were typically 5% under the measured ones (in Carrier and Wei, arXiv:cond-mat/0403409), while its gaps are usually too narrow, and its spin splittings have had only one test against measurement (Sakano et al., arXiv:1205.3005)."}, "notes": ["The bands, and so the gap, were made self-consistent with spin–orbit coupling, with no atom moved.", "The crystal has an inversion, which with time reversal keeps every level twofold, so no band's spins are split.", "The remaining notes are on the crystal's structure and ground state.", "Few compounds of Pa have been made, so a missing competing phase is likelier than usual.", "The gap in r²SCAN is typically 20 to 30% too narrow, by our tests.", "With spin–orbit coupling a gap in r²SCAN is usually too narrow, so it needn't be nearer the real one than the gap without."], "values": {"r²SCAN_gap_without_the_coupling_eV": 1.21, "r²SCAN_gap_with_the_coupling_eV": 1.01, "valence_top_at": "Γ", "conduction_bottom_at": "Γ", "valence_spin_splitting_meV": 0, "valence_spin_splitting_coefficient_α_eV_Å": 0, "conduction_spin_splitting_meV": 0, "conduction_spin_splitting_coefficient_α_eV_Å": 0}, "structure": {"cell": {"a": 6.178, "b": 6.36, "c": 8.643, "beta": 108.83}, "sites": [["K", "2e", 0.2432, 0.25, 0.4436], ["Be", "2e", 0.7215, 0.25, 0.8337], ["Pa", "2e", 0.26, 0.25, 0.9424], ["S", "2e", 0.9129, 0.25, 0.675], ["S", "2e", 0.9354, 0.25, 0.0769], ["S", "4f", 0.4918, 0.5031, 0.7976]], "relaxed_in": "r²SCAN", "starting_structure": "a calculated one from the Alexandria database"}, "ground_state": {"method": "r²SCAN", "program": "dft", "energy_above_hull_meV_per_atom": 43, "magnetic_order": "none"}, "notes_on_the_results": {"notes": ["Without the coupling, the conduction edge at Γ has three levels within 152 meV. With it, the second pair of levels there lies 126 meV higher than the first, and the third 196 meV higher. The closest fit to one threefold level has a split-off energy of 119 meV. That doesn't count as a value, since they may be unrelated f levels of Pa.", "Without the coupling, the valence edge isn't a threefold level that lies clear of the other bands, so it gets no split-off energy."]}, "run_times": {"this_property": ["r²SCAN+SOC single point with band energies (14 atoms, 30 k-points, with a search for the band edges over many further k-points): 18 s on 16 vCPUs (Intel Xeon)."]}}